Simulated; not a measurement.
{"formula": "Ba4SrIn2", "space_group": "R-3m", "property": "relaxed structure and formation energy", "method": {"name": "r²SCAN", "program": "dft", "known_error": "On alloys and other crystals with few anions or none in our tests, it missed measured formation enthalpies by 0.05 eV per atom and volumes by 1.5% on average. Its competing phases and elements may have used any of our builds. Put on one zero, their energies agreed within 0.13 meV per atom in nine of ten, but about one magnetic run in fifty ended in another state."}, "notes": ["A learned potential took the relaxation's first steps, and DFT finished it. No distortion of lower symmetry was looked for, except any that an order of spins or orbitals brings, so the crystal may be unstable against one.", "The hull is built from a list of measured and predicted phases of these elements, in the same method. Most of those were relaxed by a learned potential and then loosely by DFT, which in a few left the potential's cell as it was.", "The states at the Fermi level are averaged over about 0.1 eV.", "A label such as Ba1 counts that element's sites, in the structure's order.", "The formation energy is relative to bcc Ba, fcc Sr (ferromagnetic in r²SCAN, unlike the real metal; the moments lower that metal by about 8 meV per Sr atom) and tetragonal In.", "Our list of phases has no other structure of this formula, so none was compared."], "caution": "Some of these results are doubtful; see the notes after them.", "values": {"formation_energy_eV_per_atom": -0.353, "energy_above_hull_meV_per_atom": 44, "cohesive_energy_eV_per_atom": 2.46, "band_gap_eV": 0.0, "states_at_fermi_level_per_eV_per_atom": 0.94, "unenhanced_sommerfeld_coefficient_mJ_per_K2_per_mol_of_atoms": 2.21, "density_g_per_cm3": 4.55, "volume_Å3_per_atom": 45.16, "magnetic_order": "ferromagnetic", "kind_of_order_is_decided_in_this_method": false, "net_moment_μB_per_formula_unit": 0.6, "dimensions_of_bonding": 3, "is_polar": false, "nearest_neighbours_Å": {"Ba–In": 3.52, "Ba–Sr": 3.94}, "neighbours": {"Ba1": "4 In (1 at 3.78 and 3 at 4.00 Å), 6 Ba (3 at 3.98 and 3 at 4.15 Å) and 1 Sr at 4.00 Å", "Ba2": "4 In (3 at 3.52 and 1 at 3.88 Å), 3 Sr at 3.94 Å and 3 Ba at 4.15 Å", "Sr": "8 Ba (6 at 3.94 and 2 at 4.00 Å) and 6 In at 4.09 Å", "In": "8 Ba at 3.52 to 4.00 Å and 3 Sr at 4.09 Å"}, "lowest_mixture_of_other_formulas": [{"formula": "Ba28In11", "space_group": "Imm2", "share_of_atoms": 0.784, "formation_energy_eV_per_atom": -0.395, "structure_is_by_analogy": true}, {"formula": "Sr28In11", "space_group": "Imm2", "share_of_atoms": 0.199, "formation_energy_eV_per_atom": -0.388, "structure_is_from": "the Materials Project"}, {"formula": "BaIn", "space_group": "Cmcm", "share_of_atoms": 0.017, "formation_energy_eV_per_atom": -0.579, "structure_is_from": "the Materials Project"}], "energy_above_that_mixture_meV_per_atom": 44}, "structure": {"cell": {"a": 6.079, "c": 29.639}, "sites": [["Ba", "6c", 0, 0, 0.1351], ["Ba", "6c", 0, 0, 0.3937], ["Sr", "3a", 0, 0, 0], ["In", "6c", 0, 0, 0.2627]], "relaxed_in": "r²SCAN", "before_relaxation": {"source": "a calculated one from the Alexandria database", "space_group": "R-3m", "cell": {"a": 6.123, "c": 29.616}, "sites": [["Ba", "6c", 0, 0, 0.1351], ["Ba", "6c", 0, 0, 0.3935], ["Sr", "3a", 0, 0, 0], ["In", "6c", 0, 0, 0.2626]]}}, "notes_on_the_results": {"notes": ["The magnetic order is undecided, since a rougher run with opposed spins, which are slight within the atomic spheres, ended near or below parallel spins and wasn't followed up. DFT often gives a metal weak moments that the real one lacks, so this one's may not be real."]}, "run_times": {"relaxation_and_ground_state": ["The learned potential PET-MAD, first guess at the structure, which DFT may not use (7 atoms): 13 s on 4 vCPUs (AMD EPYC).", "r²SCAN single point, 6 runs (7 atoms): from 6 s (108 k-points, light settings) to 22 s (108 k-points, spin-polarised, light settings) on 4 vCPUs (AMD EPYC), summing to 75 s.", "r²SCAN single point, 4 runs (14 atoms, spin-polarised, light settings): from 9 s to 15 s (both of those: 64 k-points) on 16 vCPUs (AMD EPYC), summing to 44 s.", "r²SCAN relaxation, 4 runs (7 atoms): from 10 s (256 k-points, 4 steps) to 24 s (256 k-points, spin-polarised, 5 steps) on 16 vCPUs (AMD EPYC), summing to 63 s.", "r²SCAN relaxation (7 atoms, 108 k-points, 6 steps): 21 s on 4 vCPUs (AMD EPYC).", "r²SCAN single point with band energies (7 atoms, 256 k-points, bands at 98 k-points, spin-polarised): 17 s on 16 vCPUs (AMD EPYC).", "Together these used 40 vCPU-minutes."]}}